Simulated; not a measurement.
{"formula": "ErYCu2O2S2", "space_group": "P4mm", "property": "relaxed structure and formation energy", "method": {"name": "r²SCAN", "program": "our DFT code", "known_error": "On compounds of trivalent lanthanides with 4f in the core in our tests, it missed measured volumes by 1.5% and five formation enthalpies by 0.1 eV per atom on average. Its competing phases and elements may have used any of our builds. Put on one zero, their energies agreed within 0.13 meV per atom in nine of ten, but about one magnetic run in fifty ended in another state."}, "notes": ["A learned potential took the relaxation's first steps, and DFT finished it. No distortion of lower symmetry was looked for, except any that an order of spins or orbitals brings, so the crystal may be unstable against one.", "The hull is built from a list of measured and predicted phases of these elements, in the same method. Most of those were relaxed by a learned potential and then loosely by DFT, which in a few left the potential's cell as it was.", "A label such as S1 counts that element's sites, in the structure's order.", "Our list of phases has no other structure of this formula, so none was compared.", "Er is calculated as trivalent, with its 4f electrons held in the core, so their moment and levels are left out. Its PAW file is pslibrary's, regenerated with an added f projector that was set by agreement with VASP.", "Holding 4f in the core leaves false steps in formation energy from one lanthanide to the next. In our tests against measurement, and relative to La₂O₃, the sesquioxides in plain r²SCAN are bound too weakly by 0.4 eV for each Pr, 0.25 for Nd and 0.1 for Sm, and too strongly by up to 0.1 for Tb to Er and 0.2 for Tm. Gd's and Lu's, with 4f in the valence, are 0.15 and 0.2 too weak on that scale. The steps are smaller in alloys. The energy above the hull mostly cancels these steps. A frozen 4f shell overstates the lanthanides' contraction. In our r²SCAN tests against measured cells, insulators' volumes were typically 2% too large with Pr or Nd and 1 to 2% too small with Dy to Tm, against 0.5% too large with Y, La or Lu.", "r²SCAN puts Cu's and Ag's filled d levels too high, so such a compound's gap is typically 0.6 to 1.1 eV too narrow, and can close."], "structure": {"cell": {"a": 3.788, "c": 8.332}, "sites": [["Er", "1a", 0, 0, 0], ["Y", "1b", 0.5, 0.5, 0.2711], ["Cu", "2c", 0.5, 0, 0.6368], ["O", "2c", 0.5, 0, 0.1325], ["S", "1a", 0, 0, 0.4596], ["S", "1b", 0.5, 0.5, 0.8108]], "relaxed_in": "r²SCAN", "before_relaxation": {"source": "a calculated one from the Open Quantum Materials Database", "space_group": "P4mm", "cell": {"a": 3.803, "c": 8.324}, "sites": [["Er", "1a", 0, 0, 0], ["Y", "1b", 0.5, 0.5, 0.274], ["Cu", "2c", 0.5, 0, 0.6365], ["O", "2c", 0.5, 0, 0.1334], ["S", "1a", 0, 0, 0.4601], ["S", "1b", 0.5, 0.5, 0.8105]]}}, "values": {"formation_energy_eV_per_atom": -2.264, "energy_above_hull_meV_per_atom": 39, "band_gap_eV": 1.9, "gap_is_direct": true, "least_direct_gap_eV": 1.9, "density_g_per_cm3": 6.66, "volume_Å3_per_atom": 14.95, "magnetic_order_without_4f_moments": "none", "dimensions_of_bonding": 3, "is_polar": true, "nearest_neighbours_Å": {"Er–O": 2.19, "Y–O": 2.22, "Cu–S": 2.39}, "neighbours": {"Er": "4 O at 2.19 Å and 4 S at 3.11 Å [1 more S at 3.83 Å]", "Y": "4 O at 2.22 Å and 4 S at 3.11 Å [1 more S at 3.84 Å]", "Cu": "4 S (2 at 2.39 and 2 at 2.40 Å) and 4 Cu at 2.68 Å [CuS₄ tetrahedron, angles 104 to 112°]", "O": "2 Er at 2.19 Å and 2 Y at 2.22 Å", "S1": "4 Cu at 2.40 Å and 4 Y at 3.11 Å", "S2": "4 Cu at 2.39 Å and 4 Er at 3.11 Å"}, "shortest_distances_of_other_pairs_Å": {"Er–Y": 3.5, "Er–Cu": 3.57, "Y–Cu": 3.59, "Er–Er": 3.79, "Y–Y": 3.79}, "lowest_mixture_of_other_formulas": [{"formula": "Cu3S2", "space_group": "P-42_1m", "share_of_atoms": 0.312, "formation_energy_eV_per_atom": -0.267, "structure_is_by_analogy": true}, {"formula": "Er2O2S", "space_group": "P-3m1", "share_of_atoms": 0.312, "formation_energy_eV_per_atom": -3.585, "structure_is_from": "the Materials Project"}, {"formula": "Y2O2S", "space_group": "P-3m1", "share_of_atoms": 0.312, "formation_energy_eV_per_atom": -3.516, "structure_is_from": "the Materials Project"}, {"formula": "Cu", "share_of_atoms": 0.062}], "energy_above_that_mixture_meV_per_atom": 39}, "notes_on_the_results": {"notes": ["Through its 4 O and 4 S, Er shares faces with 4 Er, edges with 4 Y and 4 Cu, and corners with 4 Er and 8 Cu. Through its 4 O and 4 S, Y shares faces with 4 Y, edges with 4 Er and 4 Cu, and corners with 4 Y and 8 Cu. Through its 4 S, Cu shares edges with 2 Er, 2 Y and 4 Cu, and corners with 4 Er, 4 Y and 4 Cu (Cu–S–Cu 104 to 105°).", "The formation energy is relative to hcp Er (taken without spin, though weak 5d moments would lower that metal by about 20 meV per atom in r²SCAN with 4f frozen), hcp Y (ferromagnetic in r²SCAN, unlike the real metal; the moments lower that metal by about 40 meV per Y atom), fcc Cu, O₂ molecules and orthorhombic S₈.", "No moments survive from a start with parallel spins.", "The band gap is direct, at Γ."]}, "run_times": {"relaxation_and_ground_state": ["The learned potential PET-OMat, first guess at the structure, which DFT may not use (8 atoms): 9 s on 4 vCPUs (AMD EPYC).", "Our DFT code, r²SCAN single point, 2 runs (8 atoms): 14 s (294 k-points) and 16 s (72 k-points, spin-polarised) on 4 vCPUs (Intel Xeon).", "Our DFT code, r²SCAN relaxation (8 atoms, 72 k-points, 5 steps): 14 s on 4 vCPUs (Intel Xeon).", "Our DFT code, r²SCAN single point with band energies, 2 runs (8 atoms, 72 k-points): 9 s (bands at 3 k-points) and 13 s (bands at 69 k-points) on 4 vCPUs (Intel Xeon).", "Together these used 5.0 vCPU-minutes."]}}